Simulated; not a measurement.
{"formula": "CsTl2MgF5", "space_group": "Immm", "property": "band gap", "method": {"name": "HSE06, without phonons or spin–orbit coupling, but for the values that name the coupling", "program": "dft", "known_error": "In our tests on ten halides of Tl or Pb, HSE06 without spin–orbit coupling missed the measured gap by 0.3 eV on average, either way."}, "notes": ["HSE06's band edges were sought on its k-mesh, at points where the ground state's bands lie at or near their edges, and where its own levels pointed to a narrower gap. So a place that symmetry doesn't fix is usually taken from those bands, and is only rough.", "The change that spin–orbit coupling makes to the gap is from HSE06 made self-consistent with it.", "In our tests on five halides of Tl or Pb, HSE06's gap with the coupling was 0.4 to 1.0 eV narrower than the measured one.", "Coordinates of k are in the reciprocal axes of the conventional cell."], "structure": {"cell": {"a": 3.974, "b": 6.559, "c": 13.038}, "sites": [["Cs", "2a", 0, 0, 0], ["Tl", "4j", 0.5, 0, 0.2901], ["Mg", "2c", 0.5, 0.5, 0], ["F", "2d", 0.5, 0, 0.5], ["F", "8l", 0, 0.2091, 0.3888]], "relaxed_in": "r²SCAN", "starting_structure": "a calculated one from the Alexandria database"}, "values": {"band_gap_eV": 4.78, "gap_type": "indirect", "valence_top_at": "near k = (0.4, 0, 0)", "conduction_bottom_at": "zone-boundary point k = (0.5, 0.5, 0)", "least_direct_gap_eV": 4.85, "least_direct_gap_at": "zone-boundary point k = (0.5, 0.5, 0)", "band_gap_with_spin_orbit_eV": 4.63, "least_direct_gap_with_spin_orbit_eV": 4.7}, "ground_state": {"method": "r²SCAN", "program": "dft", "energy_above_hull_meV_per_atom": 6, "band_gap_eV": 4.18, "band_gap_with_spin_orbit_eV": 4.02, "magnetic_order": "none"}, "run_times": {"this_property": ["HSE06 single point with band energies, 2 runs (9 atoms): 7 s (36 k-points, bands at 3 k-points) and 30 s (45 k-points, bands at 6 k-points) on 16 vCPUs.", "HSE06+SOC single point with band energies (9 atoms, 36 k-points, bands at 3 k-points): 73 s on 16 vCPUs (Intel Xeon).", "Together these used 29 vCPU-minutes."]}}